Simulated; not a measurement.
{"formula": "Ti6ZnAl2", "space_group": "C2/m", "property": "magnetic moments under pressure", "method": {"name": "r²SCAN, from cells of slightly less and more volume with the shape and atoms relaxed, at 0 K", "program": "dft", "known_error": "In our tests of r²SCAN on three strongly magnetic metals, the net moment's fall with pressure was within 12% of the measured one in two of them, but three times too small in YFe₂, and in 29 crystals whose d ln m/d ln V was 1 or more, another meta-GGA found no magnetic order in half, and typically differed by a factor of two in the rest."}, "caution": "The crystal's structure or ground state is in some doubt; see the notes after the results.", "values": {"log_moment_slope_with_log_volume": 5.0, "hydrostatic_bulk_modulus_GPa": 118}, "structure": {"cell": {"a": 13.857, "b": 3.088, "c": 7.152, "beta": 104.37}, "sites": [["Ti", "4i", 0.2204, 0, 0.3248], ["Ti", "4i", 0.3366, 0, 0.0111], ["Ti", "4i", 0.4463, 0, 0.6855], ["Zn", "2a", 0, 0, 0], ["Al", "4i", 0.1095, 0, 0.6422]], "relaxed_in": "r²SCAN", "starting_structure": "a calculated one from the Alexandria database"}, "ground_state": {"method": "r²SCAN", "program": "dft", "energy_above_hull_meV_per_atom": 62, "magnetic_order": "antiferromagnetic"}, "notes_on_the_results": {"notes": ["With 2% less and more volume (steps of 0.02 in ln V), and the shape and atoms relaxed, in the same magnetic order, the pressure changes by +2.46 and −2.27 GPa, which is a bulk modulus of 118 GPa. Each 1% of volume changes a by 0.34%, b by 0.33% and c by 0.30%, and the angles too.", "The integral of the spin density's size, which is 0.22 μB per atom, changes by −9.66% when squeezed and by +10.33% when stretched, so d ln m/d ln V is 5.00.", "The remaining notes are on the crystal's structure and ground state.", "Only some starts reach its moments, and DFT often gives such a metal moments that the real one lacks, so this one's may not be real."]}, "run_times": {"this_property": ["r²SCAN relaxation in a fixed cell, 11 runs (18 atoms, 324 k-points, spin-polarised): from 58 s (2 steps) to 4.9 min (3 steps) on 16 vCPUs, summing to 38 min."]}}